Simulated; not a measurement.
{"formula": "LiSrBO3", "space_group": "P2_1/c", "property": "relaxed structure and ground state", "method": {"name": "AM05", "program": "VASP 6.6.1", "in_general": "The crystal is relaxed with density functional theory in VASP, a plane-wave PAW code, using AM05, a GGA functional, with spin. DFT starts from a learned potential's guess (PET-MAD or PET-OMat) where that lies near the starting structure, and from the starting structure too where the guess goes far. A few collinear magnetic orders are tried wherever a moment survives, and the relaxation keeps the starting symmetry unless such an order lowers it. All this is at 0 K, for perfectly ordered crystals, without zero-point energy, spin–orbit coupling, a Hubbard U or long-range dispersion forces. VASP gives the energies, forces and stresses, and our own optimiser moves the atoms and the cell, with the stress corrected for the finite cutoff."}, "structure": {"cell": {"a": 6.593, "b": 6.642, "c": 7.809, "beta": 123.87}, "sites": [["Li", "4e", 0.0904, 0.0964, 0.1912], ["Sr", "4e", 0.3375, 0.6195, 0.1304], ["B", "4e", 0.239, 0.1289, 0.9267], ["O", "4e", 0.0648, 0.1019, 0.7169], ["O", "4e", 0.2553, 0.5114, 0.5651], ["O", "4e", 0.3905, 0.2052, 0.4941]], "relaxed_in": "AM05", "starting_structure": "a measured one from the Crystallography Open Database", "before_relaxation": {"space_group": "P2_1/c", "cell": {"a": 6.48, "b": 6.68, "c": 7.702, "beta": 123.11}, "sites": [["Li", "4e", 0.0928, 0.0914, 0.193], ["Sr", "4e", 0.3344, 0.6238, 0.1324], ["B", "4e", 0.2384, 0.1326, 0.927], ["O", "4e", 0.0618, 0.1105, 0.7178], ["O", "4e", 0.2596, 0.5103, 0.5633], ["O", "4e", 0.3867, 0.2007, 0.494]]}}, "values": {"volume_Å3_per_atom": 11.83, "density_g_per_cm3": 3.59, "band_gap_eV": 4.56, "least_direct_gap_eV": 4.8, "magnetic_order": "none"}, "measured": ["Measured at an unlisted temperature: a = 6.480 Å, b = 6.680 Å, c = 7.702 Å and β = 123.11° (Cheng et al., Chemistry of Materials 13, 1841, 2001; COD 4001744). The relaxed volume is 1.7% larger. In the measured cell, the relaxed fractional coordinates put every atom within 0.07 Å of its measured place."], "notes_on_the_results": {"notes": ["Relaxed LiSrBO₃: space group P2_1/c, 24 atoms in the primitive cell, 11.83 Å³ per atom, 3.59 g/cm³", "Neighbours: Li has 5 O at 1.96 to 2.19 Å. Sr has 7 O at 2.50 to 2.70 Å. B has 3 O (2 at 1.38 and 1 at 1.39 Å). O1 has 1 B at 1.39 Å, 2 Li at 2.03 Å and 2 Sr at 2.53 and 2.68 Å. O2 has 1 B at 1.38 Å, 2 Li at 1.96 and 2.11 Å and 2 Sr at 2.50 and 2.55 Å. O3 has 1 B at 1.38 Å, 1 Li at 2.19 Å and 3 Sr (1 at 2.51, 1 at 2.54 and 1 at 2.70 Å). The shortest Li–B distance is 2.36 Å, Li–Li 2.83 Å, Sr–B 3.00 Å, Li–Sr 3.15 Å and Sr–Sr 3.83 Å.", "Elemental O couldn't be calculated in AM05, so there is no formation energy.", "Magnetism: no moments survive from a start with parallel spins.", "Band gap (AM05): 4.56 eV, indirect, from the zone-boundary point k = (0.5, 0, 0) to Γ. The least direct gap is 4.80 eV, at a point near k = (0.02, 0, 0.07). Here k is in the reciprocal axes of the conventional cell."]}, "run_times": {"this_calculation": ["The learned potential PET-MAD, first guess at the structure, which DFT may not use (24 atoms): 10 s on 4 vCPUs (Intel Xeon).", "VASP, AM05 single point, 2 runs (24 atoms): 82 s (72 k-points) and 1.7 min (3×3×3 k-mesh, spin-polarised, light settings) on 32 vCPUs.", "The learned potential PET-OMat, finite-difference Hessian to precondition DFT's relaxation (24 atoms): 12 s on 4 vCPUs (AMD EPYC).", "VASP, AM05 relaxation (24 atoms, 3×3×3 k-mesh, 6 steps): 2.4 min on 32 vCPUs (AMD EPYC).", "VASP, AM05 single point with band energies (24 atoms, 36 k-points, bands at 105 k-points): 2.4 min on 32 vCPUs (AMD EPYC).", "Together these used 4.2 vCPU-hours."]}}